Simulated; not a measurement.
{"formula": "KAl3(SO4)2(OH)6", "space_group": "R-3m", "property": "phonon spectrum", "method": {"name": "harmonic phonons by finite displacements in r²SCAN", "program": "The DFT code for the forces and phonopy 4.13 for the interpolation, with our own scripts for the force constants and sums", "known_error": "In our tests of r²SCAN on insulators without moments, the highest optical frequency at Γ, without any longitudinal shift, was typically 1.3% from the measured one (91 crystals) and the entropy at 298 K 1.2% (62), with nine in ten within about 6 and 4%, but one soft polar mode was 30% too low."}, "notes": ["The force constants are from frozen waves at 4 distinct wavevectors, on a superlattice that is at least 13 Å across.", "The LO–TO splitting is from Born charges and ε∞ found by perturbation theory with r²SCAN.", "The optical frequencies at Γ are without the shift of the longitudinal modes.", "The sums over the modes are given whether or not the crystal survives to each temperature, and leave out anharmonicity and thermal expansion.", "An instability between the calculated wavevectors could be missed, as could a weak one to a uniform strain.", "The Debye temperature is that of a Debye spectrum with the same mean frequency, and can lie far from the usual one, which rests on the sound waves.", "The dispersion's lines are in the reciprocal axes of the conventional cell, and run from Γ up to the wave that doubles the primitive cell. A point with * is interpolated, which is least sure for the lowest branches, and can make a real mode imaginary. At ζ = 0 the longitudinal modes have their shift for that direction.", "Wavevectors q are in the reciprocal axes of the conventional cell.", "The remaining notes are on the crystal's structure and ground state.", "The gap in r²SCAN is typically 20 to 30% too narrow, by our tests."], "values": {"has_imaginary_modes": false, "highest_frequency_cm-1": 3678, "optical_frequencies_at_gamma_cm-1": [128, 128, 159, 164, 164, 177, 184, 192, 192, 228, 228, 239, 243, 243, 260, 260, 286, 286, 288, 306, 331, 331, 345, 359, 359, 383, 383, 405, 466, 481, 481, 485, 485, 510, 511, 537, 576, 576, 600, 600, 612, 612, 621, 625, 625, 640, 640, 645, 651, 651, 651, 654, 695, 695, 831, 1013, 1013, 1052, 1076, 1076, 1081, 1081, 1108, 1158, 1158, 1168, 1168, 1178, 1194, 3626, 3626, 3630, 3630, 3658, 3662], "highest_longitudinal_frequency_at_gamma_cm-1": 3678, "frequencies_at_zone_boundary_cm-1": {"q = (1/2, 0, 1/2)": [85, 95, 105, 121, 138, 141, 154, 164, 184, 185, 198, 215, 226, 229, 236, 236, 246, 246, 256, 280, 291, 292, 306, 322, 325, 337, 345, 389, 402, 438, 453, 468, 475, 485, 485, 495, 502, 502, 513, 546, 564, 572, 593, 594, 606, 607, 628, 639, 639, 647, 655, 665, 668, 669, 683, 688, 721, 817, 1013, 1014, 1044, 1078, 1107, 1112, 1113, 1132, 1139, 1153, 1156, 1157, 1196, 1210, 3626, 3629, 3630, 3641, 3661, 3663], "q = (0, 0, 3/2)": [90, 90, 101, 122, 122, 139, 169, 169, 169, 169, 178, 203, 231, 231, 248, 248, 255, 255, 259, 285, 285, 285, 312, 332, 333, 333, 358, 358, 377, 377, 429, 466, 476, 485, 485, 496, 496, 507, 543, 572, 572, 592, 592, 607, 607, 633, 633, 637, 642, 642, 651, 651, 654, 657, 693, 693, 747, 827, 1014, 1018, 1052, 1070, 1070, 1090, 1090, 1108, 1156, 1156, 1170, 1170, 1183, 1264, 3626, 3626, 3630, 3630, 3666, 3678], "q = (0, 1/2, 1)": [95, 101, 101, 127, 134, 140, 169, 170, 182, 189, 207, 208, 220, 223, 233, 236, 240, 249, 259, 276, 292, 297, 308, 322, 323, 334, 353, 375, 406, 432, 450, 455, 482, 484, 487, 492, 493, 502, 506, 544, 565, 582, 588, 597, 612, 622, 624, 640, 642, 643, 649, 654, 666, 667, 686, 702, 710, 815, 1013, 1014, 1040, 1085, 1099, 1111, 1114, 1137, 1141, 1144, 1152, 1154, 1205, 1221, 3626, 3630, 3630, 3637, 3665, 3665]}, "dispersion_cm-1": {"(ζ, 0, 0)": {"ζ = 0": [0, 0, 0, 128, 134, 159, 164, 164, 177, 184, 192, 193, 228, 232, 239, 243, 243, 260, 260, 286, 288, 292, 306, 331, 340, 345, 359, 381, 383, 383, 405, 466, 481, 481, 485, 486, 510, 511, 537, 576, 576, 599, 612, 612, 615, 621, 625, 638, 639, 645, 651, 651, 651, 654, 658, 695, 729, 831, 1013, 1013, 1052, 1076, 1081, 1081, 1108, 1158, 1158, 1167, 1168, 1170, 1178, 1194, 3626, 3626, 3630, 3646, 3658, 3662], "ζ = 3/4*": [80, 86, 126, 126, 136, 137, 157, 160, 180, 181, 184, 200, 217, 229, 247, 247, 250, 254, 257, 282, 288, 289, 308, 325, 330, 341, 343, 368, 397, 417, 431, 473, 477, 485, 488, 491, 495, 501, 519, 565, 578, 578, 584, 601, 622, 623, 628, 635, 641, 648, 652, 657, 657, 662, 691, 695, 722, 822, 1012, 1016, 1046, 1083, 1084, 1089, 1113, 1118, 1149, 1151, 1162, 1166, 1189, 1243, 3626, 3628, 3630, 3634, 3663, 3672], "ζ = 3/2": [95, 101, 101, 127, 134, 140, 169, 170, 182, 189, 207, 208, 220, 223, 233, 236, 240, 249, 259, 276, 292, 297, 308, 322, 323, 334, 353, 375, 406, 432, 450, 455, 482, 484, 487, 492, 493, 502, 506, 544, 565, 582, 588, 597, 612, 622, 624, 640, 642, 643, 649, 654, 666, 667, 686, 702, 710, 815, 1013, 1014, 1040, 1085, 1099, 1111, 1114, 1137, 1141, 1144, 1152, 1154, 1205, 1221, 3626, 3630, 3630, 3637, 3665, 3665]}, "(ζ, ζ, 0)": {"ζ = 0": [0, 0, 0, 128, 134, 159, 164, 164, 177, 184, 192, 193, 228, 232, 239, 243, 243, 260, 260, 286, 288, 292, 306, 331, 340, 345, 359, 381, 383, 383, 405, 466, 481, 481, 485, 486, 510, 511, 537, 576, 576, 599, 612, 612, 615, 621, 625, 638, 639, 645, 651, 651, 651, 654, 658, 695, 729, 831, 1013, 1013, 1052, 1076, 1081, 1081, 1108, 1158, 1158, 1167, 1168, 1170, 1178, 1194, 3626, 3626, 3630, 3646, 3658, 3662], "ζ = 1/3*": [101, 101, 115, 129, 132, 146, 153, 171, 172, 191, 196, 209, 218, 219, 232, 243, 245, 252, 256, 287, 289, 307, 309, 309, 312, 325, 385, 388, 400, 426, 428, 481, 483, 487, 489, 496, 496, 498, 500, 566, 566, 574, 578, 598, 600, 603, 621, 625, 645, 646, 663, 664, 670, 674, 676, 702, 711, 814, 1013, 1013, 1043, 1091, 1100, 1112, 1118, 1133, 1135, 1144, 1152, 1162, 1201, 1211, 3626, 3627, 3635, 3637, 3662, 3664], "ζ = 1/2": [95, 101, 101, 127, 134, 140, 169, 170, 182, 189, 207, 208, 220, 223, 233, 236, 240, 249, 259, 276, 292, 297, 308, 322, 323, 334, 353, 375, 406, 432, 450, 455, 482, 484, 487, 492, 493, 502, 506, 544, 565, 582, 588, 597, 612, 622, 624, 640, 642, 643, 649, 654, 666, 667, 686, 702, 710, 815, 1013, 1014, 1040, 1085, 1099, 1111, 1114, 1137, 1141, 1144, 1152, 1154, 1205, 1221, 3626, 3630, 3630, 3637, 3665, 3665]}, "(0, 0, ζ)": {"ζ = 0": [0, 0, 0, 128, 128, 159, 164, 164, 184, 187, 192, 192, 228, 228, 239, 243, 243, 260, 260, 286, 286, 288, 308, 331, 331, 345, 359, 359, 383, 383, 450, 466, 481, 481, 485, 485, 511, 520, 542, 576, 576, 599, 599, 612, 612, 625, 625, 639, 639, 645, 645, 651, 651, 654, 695, 695, 737, 831, 1013, 1018, 1052, 1076, 1076, 1081, 1081, 1108, 1158, 1158, 1168, 1168, 1178, 1265, 3626, 3626, 3630, 3630, 3662, 3678], "ζ = 3/4*": [59, 59, 76, 128, 128, 147, 166, 166, 179, 179, 183, 195, 228, 228, 248, 248, 251, 259, 259, 283, 283, 287, 308, 331, 331, 339, 358, 358, 381, 381, 441, 466, 483, 483, 491, 491, 496, 509, 542, 578, 578, 591, 591, 607, 607, 631, 631, 637, 637, 639, 654, 654, 658, 658, 693, 693, 742, 829, 1012, 1020, 1052, 1071, 1071, 1087, 1087, 1108, 1157, 1157, 1169, 1169, 1180, 1265, 3626, 3626, 3630, 3630, 3664, 3678], "ζ = 3/2": [90, 90, 101, 122, 122, 139, 169, 169, 169, 169, 178, 203, 231, 231, 248, 248, 255, 255, 259, 285, 285, 285, 312, 332, 333, 333, 358, 358, 377, 377, 429, 466, 476, 485, 485, 496, 496, 507, 543, 572, 572, 592, 592, 607, 607, 633, 633, 637, 642, 642, 651, 651, 654, 657, 693, 693, 747, 827, 1014, 1018, 1052, 1070, 1070, 1090, 1090, 1108, 1156, 1156, 1170, 1170, 1183, 1264, 3626, 3626, 3630, 3630, 3666, 3678]}}, "density_of_states": {"bin_width_cm-1": 200, "percent_of_modes": [14, 23, 19, 17, 1, 16, 2, 0, 0, 0, 0, 0, 0, 0, 0, 0, 0, 0, 8]}, "mean_frequency_cm-1": 785, "mean_frequency_by_element_cm-1": {"K": 148, "Al": 420, "H": 1721, "S": 702, "O": 519}, "debye_temperature_of_the_mean_frequency_K": 1506, "widest_gap_cm-1": 2361, "branch_groups": [{"branches": 19, "range_cm-1": [0, 261], "kinetic_energy_percent": {"O": 65, "K": 16}}, {"branches": 38, "range_cm-1": [276, 747], "kinetic_energy_percent": {"O": 62, "Al": 19, "H": 15}}, {"branches": 1, "range_cm-1": [814, 831], "kinetic_energy_percent": {"H": 89}}, {"branches": 2, "range_cm-1": [1012, 1020], "kinetic_energy_percent": {"O": 99}}, {"branches": 1, "range_cm-1": [1040, 1052], "kinetic_energy_percent": {"H": 69, "O": 20, "S": 11}}, {"branches": 9, "range_cm-1": [1070, 1170], "kinetic_energy_percent": {"H": 51, "O": 30, "S": 18}}, {"branches": 2, "range_cm-1": [1178, 1265], "kinetic_energy_percent": {"O": 48, "S": 40, "H": 11}}, {"branches": 4, "range_cm-1": [3626, 3646], "kinetic_energy_percent": {"H": 94}}, {"branches": 2, "range_cm-1": [3658, 3678], "kinetic_energy_percent": {"H": 94}}], "zero_point_energy_meV_per_atom": 146.0, "vibrational_free_energy_meV_per_atom": {"50 K": 146, "100 K": 145, "200 K": 140, "298 K": 131, "600 K": 74, "1000 K": -48}, "vibrational_entropy_J_per_K_mol_atoms": {"50 K": 0.5, "100 K": 2.3, "200 K": 7.2, "298 K": 12.0, "600 K": 23.8, "1000 K": 34.4}, "isochoric_heat_capacity_J_per_K_mol_atoms": {"50 K": 1.3, "100 K": 4.4, "200 K": 10.0, "298 K": 13.9, "600 K": 19.4, "1000 K": 21.8}, "isochoric_specific_heat_at_298_K_J_per_g_K": 0.87, "mean_on_site_force_constant_N_per_m": {"K": 56, "Al": 336, "H": 279, "S": 1276, "O": 416}, "rms_displacement_along_one_axis_at_298_K_Å": {"K": 0.104, "Al": 0.07, "H": 0.146, "S": 0.069, "O": 0.087}, "rms_displacement_along_one_axis_at_0_K_Å": {"K": 0.056, "Al": 0.045, "H": 0.131, "S": 0.04, "O": 0.057}, "rms_displacement_by_axis_at_298_K_Å": {"K": {"c": 0.09, "perpendicular to c": 0.111}, "Al": {"c": 0.081, "perpendicular to c": 0.064}, "H": {"c": 0.169, "perpendicular to c": 0.133}, "S": {"c": 0.066, "perpendicular to c": 0.071}, "O": {"c": 0.089, "perpendicular to c": 0.086}}}, "measured": ["Measured: heat capacity 372.6 J/(mol K) (298.15 K).", "Measured: heat capacity 745.17 J/(mol K) for K2Al6(OH)12(SO4)4 (alunite, 298.15 K).", "Measured: standard entropy 328 J/(mol K) (alunite, 298 K, synthetic, almost stoichiometric).", "Measured: standard entropy 328 J/(mol K), or 12.62 J/(K·mol of atoms) (alunite, 298 K, synthetic, almost stoichiometric)."], "structure": {"cell": {"a": 6.993, "c": 17.244}, "sites": [["K", "3a", 0, 0, 0], ["Al", "9d", 0.5, 0, 0.5], ["H", "18h", 0.1372, 0.8628, 0.5537], ["S", "6c", 0, 0, 0.3035], ["O", "6c", 0, 0, 0.388], ["O", "18h", 0.1153, 0.8847, 0.726], ["O", "18h", 0.1261, 0.8739, 0.1403]], "relaxed_in": "r²SCAN", "starting_structure": "a measured one from the Crystallography Open Database"}, "ground_state": {"method": "r²SCAN", "program": "dft", "energy_above_hull_meV_per_atom": 0, "magnetic_order": "none"}, "notes_on_the_results": {"notes": ["The zone's boundary is listed only where a wave doubles the cell. The softest mode there has 48% of its kinetic energy on O, 25% on K and 16% on Al, and moves the atoms mostly perpendicular to c. K moves furthest."]}, "run_times": {"this_property": ["r²SCAN single point (26 atoms, 4×4×4 k-mesh): 13 s on 4 vCPUs (AMD EPYC).", "r²SCAN single point, 79 runs: from 5 s (26 atoms, 4×4×4 k-mesh) to 22 s (52 atoms, 32 k-points) on 16 vCPUs, summing to 18 min.", "r²SCAN DFPT permittivity and Born charges with their ground state (26 atoms, 50 k-points, further k-points of its own for the field's response): 10 s on 16 vCPUs (AMD EPYC).", "phonopy, phonon spectrum and thermal properties from given force constants (26 atoms): 10 s on 4 vCPUs (AMD EPYC).", "phonopy, phonon density of states from given force constants (26 atoms): 6 s on 4 vCPUs (AMD EPYC).", "phonopy, phonon dispersion from given force constants (26 atoms): 2 s on 4 vCPUs (AMD EPYC).", "Together these used 5.0 vCPU-hours."]}}